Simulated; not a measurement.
{"formula": "Mg2CrIr5B2", "space_group": "P4/mbm", "property": "surface energy and work function", "of": {"face": "(0 0 1)", "terminations": ["Mg0.5CrB0.5 (out of Mg2CrB2), with 5 Ir at 1.46 Å beneath it as cut", "Mg1.5B1.5 (out of Mg2CrB2), with 5 Ir at 1.45 Å beneath it as cut"]}, "method": {"name": "r²SCAN on a slab", "program": "dft", "known_error": "In our r²SCAN tests on four faces of Fe and Ni, work functions were 0.25 to 1.0 eV too low, and Fe's mean surface energy matched measurement; other magnets' are untested."}, "notes": ["The slab was started in the crystal's magnetic order, and no other was tried at the face.", "The surface stress is rough: in our test on one face of a metal, it went from 0.8 to 1.9 N/m with the mesh and the thickness.", "The moments are sizes, for each element's outermost atoms, however deep those lie. Each is within a sphere whose radius is about 0.4 of its atom's shortest bond, so a change in that bond at the face changes the value by that alone.", "The cut shares one plane's atoms unevenly between the two sides, and a face that ends in a whole plane can have very different values.", "The cut breaks 22.5 Mg–Ir (2.77 to 2.94 Å), 13.5 Ir–B (2.16 to 2.21 Å), 11.2 Ir–Ir (2.91 Å), 9.0 Cr–Ir (2.59 Å), 4.5 Mg–B (2.89 Å), 4.5 Mg–Mg (2.91 Å) and 2.2 Cr–Cr (2.91 Å) bonds per nm², for the two new faces together.", "The slab's two sides differ, so its energy and stress are their means, and any pair of numbers is in the order of the terminations.", "The slab is bare and stoichiometric. A learned potential (PET-OMat) chose its cut and starting positions, from which r²SCAN relaxed it, with its middle held. A reconstruction may have been missed, and no other thickness was tried.", "The values leave out spin–orbit coupling.", "The remaining notes are on the crystal's structure and ground state.", "r²SCAN can give a metal moments that are too large, or that the real one lacks, and can choose the wrong order."], "structure": {"cell": {"a": 9.431, "c": 2.91}, "sites": [["Mg", "4g", 0.1771, 0.6771, 0], ["Cr", "2a", 0, 0, 0], ["Ir", "2c", 0, 0.5, 0.5], ["Ir", "8j", 0.0711, 0.2155, 0.5], ["B", "4g", 0.3755, 0.8755, 0]], "relaxed_in": "r²SCAN", "starting_structure": "a calculated one from the Materials Project", "slab": {"atoms": 80, "thickness_A": 11.6, "surface_cell": {"a": 9.43, "b": 9.43, "gamma": 90.0}}}, "values": {"mean_surface_energy_J_per_m2": 2.78, "work_function_eV": [4.08, 3.73], "mean_tensile_surface_stress_averaged_over_directions_N_per_m": 2.2, "outer_atoms_move_out_from_slab_middle_A": [{"Mg": -0.12, "Cr": -0.05, "B": -0.26}, {"Mg": -0.14, "B": -0.26}], "moment_within_spheres_of_topmost_atoms_μB": [{"Cr": 3.32}, {"Cr": 2.33}], "their_moment_within_spheres_in_the_crystal_μB": [{"Cr": 2.47}, {"Cr": 2.47}]}, "ground_state": {"method": "r²SCAN", "program": "dft", "energy_above_hull_meV_per_atom": 0, "magnetic_order": "antiferromagnetic"}, "notes_on_the_results": {"notes": ["Another cut of this face gives 2.75 J/m², as the mean of its two sides."]}, "run_times": {"this_property": ["The learned potential PET-OMat, first guess at the structure, which DFT may not use (40 atoms): 8 s on 4 vCPUs (Intel Xeon).", "The learned potential PET-OMat, screening and relaxations of candidate slabs, 3 runs (at most 96 atoms): from 39 s to 76 s (both of those: 1 face) on 16 vCPUs, summing to 3.0 min.", "r²SCAN relaxation in a fixed cell, 5 runs (80 atoms, spin-polarised, cell with vacuum): from 3.6 min (21 k-points, 6 steps) to 7.9 min (28 k-points, 6 steps) on 16 vCPUs (AMD EPYC), summing to 29 min.", "r²SCAN single point, 8 runs (spin-polarised): from 94 s (40 atoms, 500 k-points) to 7.3 min (80 atoms, 60 k-points, cell with vacuum) on 16 vCPUs (AMD EPYC), summing to 34 min.", "Together these used 18 vCPU-hours.", "These runs were for 5 cuts of its faces together."]}}